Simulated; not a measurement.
{"formula": "ScHf4TaGe4", "space_group": "P4/m", "property": "orbital make-up of the electronic states", "method": {"name": "r²SCAN, with Löwdin's projections of the states", "program": "our DFT code", "known_error": "In our tests on 61 crystals, our DFT code and VASP agreed within 0.05 eV on a centre and 1 point on a share nine times in ten, but another choice of orbitals often changes a share by 10 to 60% of itself, and typically moves a centre by 0.1 eV, or by 0.3 for an early metal's d and 0.7 for a metal's p."}, "notes": ["Our DFT code projects the states on free atoms' orbitals, made orthogonal by Löwdin's method, and our own script averages over energy, so counts and shares are approximate.", "A shell's centre is the mean energy of the middle 80% of its filled states, over all its element's atoms, and its marks are the means around their 10% and 90% points. Its count includes its share of the bonds, so a formally empty shell has one too.", "Energies are from the Fermi level, and states are counted down to −17 eV. A shell may have gaps between its marks, so its centre is a mean and needn't be a level. Weight in a distant band can pull a mark far out, and the centre too.", "Densities of states are of both spins, and are converged to about 5%, except beside narrow peaks and in dips. Those at the Fermi level are averaged over about 0.1 eV, so beside a steep edge they take in its tail.", "The rest of the states lies in shells that aren't named, such as most elements' outer s, or in no orbital, as between the atoms. Most metals' empty p shells aren't projected on, so their neighbours' counts and shares take in part of that weight.", "The d shell of Sc is wide enough to take in part of the neighbours' states, so its weight in the filled states and at the Fermi level can be too high.", "These states are calculated without spin–orbit coupling, which would split Hf 5d and Ta 5d."], "caution": "The crystal's structure or ground state is in some doubt; see the notes after the results.", "structure": {"cell": {"a": 7.02, "c": 3.74}, "sites": [["Sc", "1a", 0, 0, 0], ["Hf", "4k", 0.1803, 0.3387, 0.5], ["Ta", "1c", 0.5, 0.5, 0], ["Ge", "4j", 0.1295, 0.6329, 0]], "relaxed_in": "r²SCAN", "starting_structure": "a calculated one, made by putting other elements into a structure from the Materials Project or the Crystallography Open Database and relaxing it with the learned potential PET-OMat"}, "values": {"filled_shells": {"Sc 3d": {"electrons_per_atom": 1.9, "centre_eV": -1.51, "lower_mark_eV": -5.4, "upper_mark_eV": -0.2}, "Hf 5d": {"electrons_per_atom": 3.2, "centre_eV": -2.32, "lower_mark_eV": -6.9, "upper_mark_eV": -0.5}, "Ta 5d": {"electrons_per_atom": 4.0, "centre_eV": -1.8, "lower_mark_eV": -5.0, "upper_mark_eV": -0.4}, "Ge 4s": {"electrons_per_atom": 1.3, "centre_eV": -9.44, "lower_mark_eV": -11.2, "upper_mark_eV": -6.0}, "Ge 4p": {"electrons_per_atom": 3.0, "centre_eV": -3.42, "lower_mark_eV": -6.3, "upper_mark_eV": -1.4}}, "states_at_the_fermi_level_per_eV_per_atom": 0.58, "mean_states_per_eV_per_atom_in_ranges_from_the_fermi_level": {"−1.5 to 0 eV": 0.66, "−0.3 to 0 eV": 0.56, "0 to 0.3 eV": 0.59, "0 to 1.5 eV": 0.41}, "shares_at_the_fermi_level_percent": {"Hf 5d": 51, "Sc 3d": 21, "Ta 5d": 15, "Ge 4p": 7, "Ge 4s": 1, "the rest": 6}, "states_at_the_fermi_level_per_eV_per_atom_of_its_element": {"Sc 3d": 1.22, "Hf 5d": 0.74, "Ta 5d": 0.85, "Ge 4s": 0.007, "Ge 4p": 0.11}}, "ground_state": {"method": "r²SCAN", "program": "our DFT code", "energy_above_hull_meV_per_atom": 39, "magnetic_order": "ferromagnetic"}, "notes_on_the_results": {"notes": ["Within 1.5 eV of the Fermi level the density of states, per eV and atom and averaged over about 0.1 eV, is highest (0.96) at −1.00 eV. It stays above half of that from −1.83 to +0.33 eV, which reaches beyond those 1.5 eV. Within 1.5 eV of the Fermi level it is lowest (0.22) at +0.85 eV.", "The remaining notes are on the crystal's structure and ground state.", "DFT often gives a metal weak moments that the real one lacks, so this one's may not be real."]}, "run_times": {"this_property": ["Our DFT code, r²SCAN single point with density of states (10 atoms, 250 k-points, 1,800-point k-mesh for the density of states, spin-polarised): 90 s on 16 vCPUs (AMD EPYC)."]}}